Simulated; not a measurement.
{"fragment": "CH2C(O)CCHC", "formula": "C5H3O", "face": "Ir(100)", "about": "Part of a network of reactions for the thermal atomic layer deposition of Ir on itself. The slab was cut from the crystal at rev-vdW-DF2's lattice (a = 3.859 Å), and is 7.7 Å thick, with its lowest 60% of atoms held. In rev-vdW-DF2 its surface energy is 22% above that of the lowest face that was tried, (111). In rev-vdW-DF2's tests of this slab with Cl, CO and an adatom, a finer k-mesh than the energies' moved an energy of adsorption by up to 0.009 eV (0.5%), a wider cell (where the site was the same) by 0.02 eV (0.9%), and more held layers by 0.06 eV (3.3%), where the percentages are of those energies' mean size. This face is as it was cut. A real clean Ir(100) takes on a denser, nearly hexagonal top layer, which many adsorbates undo, and which wasn't calculated.", "method": "Plane-wave PAW DFT. rev-vdW-DF2 made the structures and vibrations, from starts that learned potentials proposed, and r²SCAN+rVV10, optB88-vdW and RPBE are single points on those structures. optB88-vdW is close kin to rev-vdW-DF2, so their agreement shows little, and RPBE has no dispersion, so it binds large fragments too weakly. A star marks what is adsorbed. Each fragment is alone in its cell on a clean face, where a film that grows is crowded and rough. Energies are electronic, with no zero-point energy unless they say so. The slab is Ir80, with its lowest 48 atoms held, in a cell of 1.19 nm² by 25 Å, with a dipole correction. Its k-mesh is 2×2 shifted for structures and 3×3 shifted for energies, which are extrapolated from a Gaussian smearing of 0.2 eV. Each energy had a search for lower electronic states. rev-vdW-DF2's also tested for a magnet, and the other methods have spin only where it found one. Free molecules and solids were relaxed in rev-vdW-DF2 too, in cells and meshes of their own, and each method has one cutoff for them and the slab. Atoms count as bonded within 1.22 times the sum of their covalent radii plus 0.1 Å, and hollows of different stacking aren't told apart. Wavenumbers are with the slab held still, so by the reduced mass the stretch of a bond to one of its atoms is too low, by up to about half where that atom is much the lighter.", "search": "The learned potential PET-MAD relaxed 112 starts, which were made by docking it at random sites. It then tried 96 changes to the lowest. Another learned potential relaxed 144 more starts. DFT relaxed 5 of the proposed structures.", "known_errors": ["Against 9 binding energies of H, O and small molecules on Ru, Rh and Ir, derived from measurements, the mean absolute error was 0.33 eV (29% of the mean size) in rev-vdW-DF2, 0.49 (43%) in r²SCAN+rVV10, 0.33 (29%) in optB88-vdW and 0.29 (25%) in RPBE. In rev-vdW-DF2, all of them were too strong. RPBE's error is mostly that of NH₃ and two alkanes, which it binds too weakly or not at all. In rev-vdW-DF2, 7 differences between them of over 0.2 eV (0.61 on average) were 25% off, and 100% had the right sign. So rev-vdW-DF2 missed our pass mark (0.2 eV and 25%, with differences under 50% off and 85% right in sign). Trends between faces are barely tested. No measured case had a halogen, a precursor or a large ligand, or was on Mo or a compound.", "A random 75 early fragments were searched again, about three times as hard and from another seed. In rev-vdW-DF2 that found a state over 0.1 eV lower (3% of a mean formation energy) in 6 of them, by at most 0.8 eV. The larger ones among them had had about 50 to 65 starts on PET-MAD, where later ones have 112."], "first_starts_that_became_something_else_on_PET-MAD": {"cyclo[C(CHC)C(O)CH2]*": 2, "CH2C(O)CCC* + H*": 2, "cyclo[C(C(CH2)(O))CCH]*": 1, "CCHCH2C(C)O*": 1}, "formation_energy_eV": {"reaction": "5 CH4(g) + H2O(g) → CH2C(O)CCHC* + 9.5 H2(g)", "rev-vdW-DF2": 4.74, "r²SCAN+rVV10": 5.17, "optB88-vdW": 4.84, "RPBE": 6.83, "range": "2.09 eV, 39% of their mean size (0.43 eV without RPBE)", "signs": "agree"}, "in_rev-vdW-DF2": {"bonded": "C to 2 Ir (×2); C to 1 Ir (×3); O to 1 Ir", "bonds_to_the_slab_Å": {"C1–Ir(s)": [1.95, 1.99], "C2–Ir(s)": [2.21], "C4–Ir(s)": [2.02, 2.19], "C5–Ir(s)": [2.48], "C6–Ir(s)": [2.16], "O9–Ir(s)": [2.07]}, "own_bonds_Å": {"C1–C2": 1.46, "C2–H3": 1.09, "C2–C4": 1.43, "C4–C5": 1.49, "C5–C6": 1.44, "C6–H7": 1.09, "C6–H8": 1.09, "C5–O9": 1.32}, "bader_charge_e": -0.82, "bader_charges_e": {"C1": -0.31, "C2": -0.05, "H3": 0.09, "C4": -0.23, "C5": 0.66, "C6": -0.11, "H7": 0.07, "H8": 0.07, "O9": -1.01}, "work_function_eV": {"clean": 5.81, "with_it": 5.26}, "d_band_centre_of_the_bonded_atoms_when_clean_eV": -2.02, "largest_move_of_a_slab_atom_Å": 0.17, "wavenumbers_cm-1": "146 167 249 325 346 363 395 431 462 512 574 609 633 767 811 901 945 964 1090 1137 1221 1273 1318 1408 3017 3044 3105", "poses_and_their_eV_above_it_on_the_structures_mesh": [["C to 2 Ir (×2); C to 1 Ir (×3); O to 1 Ir", 0.0], ["C to 2 Ir (×2); C to 1 Ir (×3); O to 1 Ir", 0.3], ["C to 2 Ir (×3); C to 1 Ir; H to 1 Ir", 0.33], ["C to 2 Ir (×2); C to 1 Ir (×2)", 0.34], ["C to 2 Ir (×3); C to 1 Ir; H to 1 Ir", 0.36]], "structure_Å": "C1 0.00 0.00 1.28; C2 0.35 1.22 2.01; H3 1.01 1.18 2.88; C4 -0.33 2.38 1.54; C5 -0.25 3.81 1.98; C6 -1.46 4.54 2.24; H7 -1.32 5.52 2.72; H8 -2.33 3.97 2.59; O9 0.93 4.39 2.11; Ir(s) -1.46 -0.73 0.14; Ir(s) 1.28 -0.86 0.08; Ir(s) 1.26 1.90 0.11; Ir(s) -1.61 1.99 0.03; Ir(s) -1.58 4.71 0.09; Ir(s) 1.29 4.68 0.09"}, "run_times": ["a search for a fragment's poses with the learned potential PET-MAD (89 atoms): 852 s on 16 vCPUs (AMD EPYC).", "relaxations with a learned potential, and not DFT (89 atoms): 26 s on one shared H100.", "rev-vdW-DF2 relaxation of a slab, 6 runs (80 to 89 atoms): 58 to 288 s each on 16 vCPUs (AMD EPYC, Intel Xeon).", "rev-vdW-DF2 single point on a slab, with a search for lower electronic states, 3 runs (80 to 89 atoms): 29 to 713 s each on 16 vCPUs (AMD EPYC, Intel Xeon).", "r²SCAN+rVV10 single point on a slab, with a search for lower electronic states, 2 runs (80 to 89 atoms): 193 to 422 s each on 16 vCPUs (AMD EPYC).", "optB88-vdW single point on a slab, with a search for lower electronic states, 2 runs (80 to 89 atoms): 49 to 110 s each on 16 vCPUs (AMD EPYC, Intel Xeon).", "RPBE single point on a slab, with a search for lower electronic states, 2 runs (80 to 89 atoms): 56 to 69 s each on 16 vCPUs (AMD EPYC).", "rev-vdW-DF2 force constants of an adsorbate by finite differences in the DFT code, 2 runs (89 atoms): 487 to 658 s each on 16 vCPUs (AMD EPYC)."]}